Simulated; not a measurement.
{"formula": "Sr5CaTe6", "space_group": "C2/m", "property": "lattice thermal conductivity", "of": {"temperature_K": 300}, "method": {"name": "the phonons' Boltzmann equation with three-phonon, four-phonon and isotope scattering, and wave-like tunnelling between branches, on forces from r²SCAN+rVV10", "program": "The DFT code, phono3py 4.13 and FourPhonon 1.3, with our own scripts for the force constants", "known_error": "In our test of r²SCAN near 300 K on 44 crystals that are bonded in three dimensions, it lay typically 13% above single crystals' measured values and 50% above polycrystals', and one in ten was off by a factor of 2."}, "notes": ["Sr and Ca are ordered here on sites with like surroundings, over which a real sample may mix them at random. The conductivity is the ordered model's. Scattering by disorder is left out, so the disordered alloy's may be several times lower, above all where it mixes unlike masses.", "The conductivity is a mean over directions, for the perfect lattice as it is at 0 K, whether or not that survives to this temperature.", "The force constants were fitted to the forces in 118 randomly displaced supercells, with Born charges found by perturbation theory with r²SCAN.", "The strongest bonds set the cubic forces' share, which says little of a loosely held atom.", "The carriers' medians are weighted by the heat that each mode carries, and that of the free path needn't be the product of the other two. These medians follow whichever modes still carry the heat, so more scattering can raise them.", "Branches are counted from the lowest at each wavevector.", "The phonons' mesh has 810 wavevectors, and a listed mode's share of the heat is that of all its equivalent wavevectors together. The modes nearest Γ also stand for the longer waves that the mesh misses, so their shares, and those of the lowest frequencies, depend on the mesh.", "Tunnelling between branches is in the conductivity, and is left out of the shares of the heat and of the medians.", "This cell is nearly made up of copies of a smaller one, whose branches it folds together, so tunnelling's share isn't settled. In our test, on structures that a learned potential relaxed and with its forces, practically pure MgO, Si and AlN in cells of 16 to 64 atoms got 11 to 25% less conductivity than in their own cells, and up to 22% of it counted as tunnelling, against under 1%.", "An element's sites are numbered in the order in which the structure lists them.", "Wavevectors q are in the reciprocal axes of the conventional cell. After ≡ comes the shortest equivalent one.", "The values leave out spin–orbit coupling.", "The remaining notes are on the crystal's structure and ground state.", "The gap in r²SCAN+rVV10 is typically 20 to 30% too narrow, by our tests.", "With spin–orbit coupling a gap in r²SCAN+rVV10 is usually too narrow, so it needn't be nearer the real one than the gap without."], "values": {"conductivity_W_per_m_K": 6.7, "conductivity_by_axis_W_per_m_K": {"a": 7.0, "b": 6.3, "c": 7.1}, "principal_conductivities_W_per_m_K": [6.3, 6.5, 7.3], "isotopically_pure_conductivity_W_per_m_K": 6.9, "conductivity_in_100_nm_grains_W_per_m_K": 4.4, "conductivity_by_axis_within_one_100_nm_grain_W_per_m_K": {"a": 4.7, "b": 4.0, "c": 4.7}, "frequency_below_which_heat_is_carried_in_100_nm_grains_cm-1": {"50%": 61, "90%": 93}, "percent_of_heat_by_the_lowest_three_branches_in_100_nm_grains": 39, "lattice_thermal_diffusivity_mm2_per_s": 6.0, "isochoric_heat_capacity_MJ_per_m3_K": 1.12, "heat_carriers": {"median_free_path_nm": 32, "median_speed_km_per_s": 1.8, "median_lifetime_ps": 17, "percent_of_heat_capacity_that_carries_half_the_heat": 5.0}, "frequency_below_which_heat_is_carried_cm-1": {"50%": 51, "90%": 89}, "percent_of_heat_by_frequency_cm-1": {"0 to 10": 2, "10 to 20": 15, "20 to 30": 9, "30 to 40": 11, "40 to 50": 11, "50 to 60": 14, "60 to 70": 12, "70 to 80": 9, "80 to 90": 7, "90 to 100": 5, "over 100": 4}, "percent_of_heat_by_branch": {"1": 27, "2": 14, "3": 14, "4": 4, "5": 5, "6": 5, "7 to 36": 32}, "modes_that_carry_the_most_heat": [{"branch": 1, "at": "q = (0, 1/5, 0)", "equivalent_wavevectors": 2, "frequency_cm-1": 9, "speed_km_per_s": 1.9, "lifetime_ps": 970, "percent_of_heat": 2.3}, {"branch": 2, "at": "q = (1/9, 0, −1/9)", "equivalent_wavevectors": 2, "frequency_cm-1": 10, "speed_km_per_s": 1.8, "lifetime_ps": 780, "percent_of_heat": 1.8}, {"branch": 1, "at": "q = (1/9, 0, −1/9)", "equivalent_wavevectors": 2, "frequency_cm-1": 10, "speed_km_per_s": 1.8, "lifetime_ps": 760, "percent_of_heat": 1.7}, {"branch": 3, "at": "q = (0, 0, 1/9)", "equivalent_wavevectors": 2, "frequency_cm-1": 17, "speed_km_per_s": 3.5, "lifetime_ps": 170, "percent_of_heat": 1.4}, {"branch": 3, "at": "q = (1/9, 0, 0)", "equivalent_wavevectors": 2, "frequency_cm-1": 17, "speed_km_per_s": 3.5, "lifetime_ps": 160, "percent_of_heat": 1.3}, {"branch": 1, "at": "q = (0, 1/5, 1/9)", "equivalent_wavevectors": 4, "frequency_cm-1": 13, "speed_km_per_s": 1.9, "lifetime_ps": 300, "percent_of_heat": 1.2}, {"branch": 1, "at": "q = (1/9, 1/5, 0)", "equivalent_wavevectors": 4, "frequency_cm-1": 13, "speed_km_per_s": 1.9, "lifetime_ps": 290, "percent_of_heat": 1.2}, {"branch": 1, "at": "q = (1/9, 1/5, 1/9)", "equivalent_wavevectors": 4, "frequency_cm-1": 17, "speed_km_per_s": 1.7, "lifetime_ps": 370, "percent_of_heat": 1.1}], "heat_capacity_weighted_anharmonic_linewidth_percent_of_frequency": 0.96, "cubic_forces_at_classical_thermal_displacements_percent_of_harmonic": 20, "four_phonon_percent_of_heat_carrying_phonons_scattering": 12, "tunnelling_percent_of_conductivity": null}, "structure": {"cell": {"a": 8.102, "b": 14.033, "c": 8.101, "beta": 109.48}, "sites": [["Sr", "2a", 0, 0, 0], ["Sr", "4g", 0, 0.3318, 0], ["Sr", "4h", 0, 0.1662, 0.5], ["Ca", "2d", 0, 0.5, 0.5], ["Te", "4i", 0.2561, 0, 0.7462], ["Te", "8j", 0.2449, 0.3368, 0.7455]], "relaxed_in": "r²SCAN+rVV10", "starting_structure": "a calculated one from the Alexandria database"}, "ground_state": {"method": "r²SCAN+rVV10", "program": "dft", "energy_above_hull_meV_per_atom": 6, "magnetic_order": "none"}, "notes_on_the_results": {"notes": ["The direction of the lowest principal value lies along b.", "The conductivity would be 15% higher without four-phonon scattering, and 1% lower in the relaxation-time approximation.", "Our own correction for the longest sound waves, which phono3py's mesh samples poorly, gives 6% of the conductivity.", "The grains' walls are taken to scatter every phonon. The conductivity in grains includes 0.33 W/(m K) of tunnelling, which was calculated again with the walls' scattering added to the modes' widths. The values by axis within one grain include tunnelling.", "Tunnelling isn't calculated again for the mean values without four-phonon scattering and with one isotope of each element, but is held at 0.33 W/(m K).", "By the fitted force constants, the lowest optical mode at Γ is 67 cm⁻¹, with 60% of its kinetic energy on Te (60% on Te2) and 40% on Sr (21% on Sr2 and 19% on Sr3); and the lowest mode of the waves that double the cell, at the zone-boundary point q = (1, 0, 0) ≡ (0, 1, 0), is 41 cm⁻¹, with 58% of its kinetic energy on Te (58% on Te2) and 42% on Sr (21% on Sr3 and 21% on Sr2). A mode can be low because its atoms are heavy, so these shares needn't show which atom is held most loosely.", "A separate calculation of its harmonic spectrum, by frozen waves, found no imaginary mode at its own wavevectors."]}, "run_times": {"this_property": ["Drawing of randomly displaced supercells: 1 s on 4 vCPUs (AMD EPYC).", "r²SCAN+rVV10 single point, 122 runs: from 7 s (36 atoms, 4 k-points) to 49 s (60 atoms, 12 k-points) on 16 vCPUs, summing to 35 min.", "r²SCAN DFPT permittivity and Born charges with their ground state (12 atoms, 36 k-points, further k-points of its own for the field's response): 34 s on 16 vCPUs (AMD EPYC).", "phono3py and FourPhonon, phonon Boltzmann transport with three-phonon scattering and randomly sampled four-phonon processes, after a fit of force constants to given forces (12 atoms, 810 three-phonon q-points): 7.3 min on 16 vCPUs (AMD EPYC).", "Together these used 11 vCPU-hours."]}}